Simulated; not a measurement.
{"fragment": "MoO2Br2", "formula": "MoO2Br2", "covered_by": "Cl*, 10 in the cell, or 8.1 a nm²", "face": "tetragonal MoSi₂(112)", "about": "Part of a network of reactions for the thermal atomic layer deposition of MoSi2 on itself. The slab was cut from the crystal at rev-vdW-DF2's lattice (a = 3.215, c = 7.867 Å), and is 8.3 Å thick, with its lowest 57% of atoms held and Si outermost. In rev-vdW-DF2 it had the lowest surface energy of 19 endings of 9 low-index faces that aren't polar, each in its smallest cell, at chemical potentials midway between those of the film's equilibria with its two neighbouring solids. In rev-vdW-DF2's tests of this slab with Cl, CO and an adatom, a finer k-mesh than the energies' moved an energy of adsorption by up to 0.02 eV (1.8%), a wider cell (where the site was the same) by 0.03 eV (2.3%), and more held layers by 0.09 eV (7.4%), where the percentages are of those energies' mean size. Its outer atoms shift off their symmetric places, in patterns that lie within 0.02 eV a cell of one another. The film is taken to be this form of the crystal, though it may grow in another, or be amorphous.", "method": "Plane-wave PAW DFT in our DFT code. rev-vdW-DF2 made the structures and vibrations, from starts that learned potentials proposed, and r²SCAN+rVV10, optB88-vdW and RPBE are single points on those structures. optB88-vdW is close kin to rev-vdW-DF2, so their agreement shows little. RPBE has no dispersion, so it binds large fragments too weakly, to the slab and to each other. A star marks what is adsorbed. Energies are electronic, with no zero-point energy unless they say so. PET-MAD ran with D3 dispersion. The slab is Mo24Si60, with its lowest 48 atoms held, in a cell of 1.24 nm² by 27.5 Å, with a dipole correction. Its k-mesh is 2×2 shifted for structures and 3×3 for energies, which are extrapolated from a Gaussian smearing of 0.2 eV. Each energy had a search for lower electronic states. rev-vdW-DF2's also tested for a magnet, and the other methods have spin only where it found one. In a bond or a structure the slab's atoms are marked (s) and the layer's (l), and z is from the slab's highest atom under the layer alone. Atoms count as bonded within 1.22 times the sum of their covalent radii plus 0.1 Å, and hollows of different stacking aren't told apart. Wavenumbers are with the slab held still, so by the reduced mass the stretch of a bond to one of its atoms is too low, by up to about half where that atom is much the lighter. The layer is held still too, so the stretch of a heavy atom's bond to one of its light atoms can be several times too low. The layer's copies are spectators, and whatever the equation names is added to them. Every structure has that same count, which stay whole on the slab but are arranged anew, and its energy is taken against the layer alone, as its own search arranged it, which needn't be the lowest way. What is added can squeeze the spectators into the rest of a small cell, which can cost more than on a wide face at this coverage. Only a metal atom that is added, bare or in a complex, may bond to spectators, and not if one of its ligands is their like. Any other bond to one counts as another species, and so as another step. Whether such a layer would form, or last at a process's temperature, isn't tested here.", "the_layer_alone_in_rev-vdW-DF2": {"copies_by_their_bonds": {"Cl to 1 Si": 7, "Cl to 1 Mo and 1 Si": 3}, "it_rebuilds_the_face": "It moves atoms of the slab by up to about 1.3 Å."}, "known_errors": ["Against 9 binding energies of H, O and small molecules on Ru, Rh and Ir, derived from measurements, the mean absolute error was 0.33 eV (29% of the mean size) in rev-vdW-DF2, 0.49 (43%) in r²SCAN+rVV10, 0.33 (29%) in optB88-vdW and 0.29 (25%) in RPBE. In rev-vdW-DF2, all of them were too strong. RPBE's error is mostly that of NH₃ and two alkanes, which it binds too weakly or not at all. In rev-vdW-DF2, 7 differences between them of over 0.2 eV (0.61 on average) were 25% off, and 100% had the right sign. So rev-vdW-DF2 missed our pass mark (0.2 eV and 25%, with differences under 50% off and 85% right in sign). Trends between faces are barely tested. No measured case had a halogen, a precursor or a large ligand, or was on Mo or a compound.", "In all 26 whole reactions that were checked against tabulated enthalpies (of metal halides, carbonyls and RuO₄), all four methods put the way from the gaseous precursor to the film too far uphill, by a mean 1.6 to 1.9 eV a molecule (47% to 57% of the mean size). Their spread doesn't show this error, and how it's shared among the steps is unknown.", "That check is of clean faces. Among spectators only two values were checked, water's binding among O on Ru and CO's barrier to burning among O on Rh (with 0.44 of a layer, against the measured 0.5), and the mean absolute error was 0.18 eV (20% of the mean size) in rev-vdW-DF2, 0.33 (37%) in r²SCAN+rVV10, 0.18 (21%) in optB88-vdW and 0.27 (30%) in RPBE. These are too few for a pass.", "A lower arrangement may exist. A fragment that is no step's reactant has seldom had such a start.", "Of 161 random states and tops on covered faces, a search twice as long from another seed found one lower by over 0.1 eV for 29 (18%), by 1.12 eV at most, and only a higher one for 25. It found one for 1 of the 2 that had none.", "In 14 random cases with no spin in the narrower cells, VASP's r²SCAN+rVV10 gave the saddles' heights over their two ends within 0.008 eV of this program's on average (1.0% of their mean size), and 0.04 eV at worst."], "search": "The learned potential PET-MAD relaxed 112 starts, and then 144 changes to the lowest. The starts brought the free molecule down onto the layer or into a hole in it, or took its poses from the clean face, so a lower form may lie behind a barrier. Some were set aside, as it broke up (11 starts); a spectator rose out of contact with the slab (6 starts); one of the slab's atoms left its site (6 starts). Another learned potential relaxed the lowest again. DFT relaxed 6 of the proposed structures.", "reaction": "MoO2Br2(g) → MoO2Br2*", "its_energy_eV": {"covered": {"rev-vdW-DF2": -0.86, "r²SCAN+rVV10": -1.21, "optB88-vdW": -0.98, "RPBE": 0.59, "range": "1.80 eV, 198% of their mean size (0.35 eV without RPBE)", "signs": "differ, but only by RPBE's"}, "clean": {"rev-vdW-DF2": -3.04, "r²SCAN+rVV10": -3.33, "optB88-vdW": -3.1, "RPBE": -1.43}}, "rise_from_the_clean_face_eV": {"rev-vdW-DF2": 2.18, "r²SCAN+rVV10": 2.12, "optB88-vdW": 2.11, "RPBE": 2.02, "range": "0.16 eV, 8% of their mean size (0.07 eV without RPBE)", "signs": "agree"}, "in_rev-vdW-DF2": {"bonded": "O to 1 Si; Mo to a spectator's Cl", "bonded_on_the_clean_face": "Mo to 1 Mo and 3 Si; Br to 1 Si; O to 1 Si (×2)", "bonds_to_the_slab_Å": {"O4–Si(s)": [1.65]}, "own_bonds_Å": {"Mo1–Br2": 2.43, "Mo1–Br3": 2.44, "Mo1–O4": 1.9, "Mo1–O5": 1.67}, "bader_charge_e": -0.63, "bader_charges_e": {"Mo1": 2.11, "Br2": -0.37, "Br3": -0.36, "O4": -1.32, "O5": -0.68}, "work_function_eV": {"the_layer_alone": 5.7, "with_it": 5.75}, "moment_of_the_cell_μB": 0.57, "to_the_nearest_spectators_Å": ["Mo1–Cl(l) 2.60", "O5–Cl(l) 3.43", "Mo1–Cl(l) 3.54"], "structure_Å": "Mo1 0.00 0.00 2.67; Br2 1.55 -1.07 4.20; Br3 0.31 2.23 3.61; O4 0.23 0.66 0.90; O5 -1.56 -0.32 3.16; Si(s) 0.35 0.43 -0.74; Cl(l) 0.06 -2.24 1.36; Cl(l) -3.32 -2.68 1.40; Cl(l) -2.64 0.29 0.32"}, "notes": ["MoO2Br2* is bound differently on the clean face (Mo to 1 Mo and 3 Si; Br to 1 Si; O to 1 Si (×2)), so the two faces' values are of unlike states."], "doubts": ["Some of these results are doubtful; see the notes after them."], "notes_on_the_results": {"doubts": ["MoO2Br2*, with the layer, moves an atom of the slab by about 1.34 Å, so it doesn't simply lie on the face as that was cut.", "In rev-vdW-DF2 1 of 6 starts of MoO2Br2* didn't stay as they were. The lowest of those bonded to a spectator, or changed or pushed off one, 0.03 eV above the given state.", "In rev-vdW-DF2 3 of 5 starts of MoO2Br2* on the clean face didn't stay as they were. The lowest of those became MoO2* + 2 Br*, 1.08 eV below the given state, which may be short-lived."]}, "run_times": ["a search for a fragment's layers with the learned potential PET-MAD (102 atoms): 1,778 s on 16 vCPUs (AMD EPYC).", "anneals by molecular dynamics, and relaxations with a learned potential, and not DFT (94 atoms): 93 s on one shared H100.", "relaxations with a learned potential, and not DFT, 2 runs (94 to 99 atoms): 1 to 4 s each on one shared H100.", "rev-vdW-DF2 relaxation of a slab in our DFT code, 11 runs (94 to 99 atoms): 45 to 461 s each on 16 vCPUs (AMD EPYC, Intel Xeon).", "rev-vdW-DF2 single point on a slab in our DFT code, with a search for lower electronic states, 4 runs (94 to 99 atoms): 84 to 444 s each on 16 vCPUs (AMD EPYC, Intel Xeon).", "a search for a fragment's poses with the learned potential PET-MAD (89 atoms): 1,101 s on 16 vCPUs (AMD EPYC).", "a search for a fragment's poses among spectators with the learned potential PET-MAD (99 atoms): 3,410 s on 16 vCPUs (Intel Xeon).", "r²SCAN+rVV10 single point on a slab in our DFT code, with a search for lower electronic states, 2 runs (94 to 99 atoms): 399 to 2,669 s each on 16 vCPUs (Intel Xeon).", "optB88-vdW single point on a slab in our DFT code, with a search for lower electronic states, 2 runs (94 to 99 atoms): 60 to 354 s each on 16 vCPUs (Intel Xeon).", "RPBE single point on a slab in our DFT code, with a search for lower electronic states, 2 runs (94 to 99 atoms): 41 to 356 s each on 16 vCPUs (AMD EPYC, Intel Xeon).", "rev-vdW-DF2 force constants of an adsorbate by finite differences in our DFT code (99 atoms): 891 s on 16 vCPUs (AMD EPYC).", "rev-vdW-DF2 relaxation with a molecule's height held in our DFT code, with the learned potential PET-MAD choosing the steps (99 atoms): 571 s on 16 vCPUs (Intel Xeon)."]}